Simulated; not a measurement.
{"formula": "Cu2NiInS4", "space_group": "I-42m", "property": "magnetic moments under pressure", "method": {"name": "r²SCAN, from cells of slightly less and more volume with the shape and atoms relaxed, at 0 K", "program": "dft", "known_error": "In our tests of r²SCAN on three strongly magnetic metals, the net moment's fall with pressure was within 12% of the measured one in two of them, but three times too small in YFe₂, and in 29 crystals whose d ln m/d ln V was 1 or more, another meta-GGA found no magnetic order in half, and typically differed by a factor of two in the rest."}, "notes": ["The remaining notes are on the crystal's structure and ground state.", "Without a U, r²SCAN can turn an insulating sulfide or selenide with moments into a metal, as r²SCAN did GaV₄S₈ in our tests, though most such metals had no gap in HSE06 either.", "r²SCAN can give a metal moments that are too large, or that the real one lacks, and can choose the wrong order."], "caution": "The crystal's structure or ground state is in some doubt; see the notes after the results.", "values": {"log_moment_slope_with_log_volume": 0.92, "hydrostatic_bulk_modulus_GPa": 82.1}, "structure": {"cell": {"a": 5.369, "c": 10.554}, "sites": [["Cu", "4d", 0, 0.5, 0.25], ["Ni", "2a", 0, 0, 0], ["In", "2b", 0, 0, 0.5], ["S", "8i", 0.2281, 0.2281, 0.1321]], "relaxed_in": "r²SCAN", "starting_structure": "a calculated one from the Alexandria database"}, "ground_state": {"method": "r²SCAN", "program": "dft", "energy_above_hull_meV_per_atom": 23, "magnetic_order": "antiferromagnetic"}, "notes_on_the_results": {"notes": ["With 2% less and more volume (steps of 0.02 in ln V), and the shape and atoms relaxed, in the same magnetic order, the pressure changes by +1.72 and −1.57 GPa, which is a bulk modulus of 82.1 GPa. Each 1% of volume changes a by 0.31% and c by 0.38%.", "The integral of the spin density's size, which is 0.25 μB per atom, changes by −1.92% when squeezed and by +1.76% when stretched, so d ln m/d ln V is 0.92.", "The remaining notes are on the crystal's structure and ground state.", "The Ni ions lie on a symmetry axis and, by a rough count from the net moment, may have their d level partly filled. Uniform strains that split it led to no clearly lower state, but no run started from a Jahn–Teller distortion that alternates from ion to ion. So r²SCAN could have missed a gap that needs such a distortion, or an order of the orbitals or charges."]}, "run_times": {"this_property": ["r²SCAN relaxation in a fixed cell, 5 runs (16 atoms, 294 k-points, spin-polarised): from 31 s (2 steps) to 45 s (3 steps) on 16 vCPUs (AMD EPYC), summing to 3.1 min."]}}